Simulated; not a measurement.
{"formula": "Ca2Cu4AsP3", "space_group": "P-4m2", "property": "plasma frequency and Fermi velocity", "method": {"name": "r²SCAN", "program": "The DFT code and BoltzTraP2 26.3.1", "known_error": "In our tests on 28 metals, its plasma frequencies missed the measured ones by 13% in the median and were mostly too high, most of all in the magnets Fe and FeSn, at 1.7 and 2.6 times the measured."}, "notes": ["BoltzTraP2 interpolated the bands from 315 irreducible k-points. The sums over the Fermi surface are at 300 K, without spin–orbit coupling. The plasma frequency is Drude's, unscreened. All electrons are taken to have one mean free path λ, which isn't calculated. Correlations that make electrons heavier are left out."], "structure": {"cell": {"a": 4.039, "c": 9.905}, "sites": [["Ca", "2g", 0, 0.5, 0.2395], ["Cu", "1a", 0, 0, 0], ["Cu", "1b", 0.5, 0.5, 0], ["Cu", "2g", 0, 0.5, 0.637], ["As", "1c", 0.5, 0.5, 0.5], ["P", "1d", 0, 0, 0.5], ["P", "2g", 0, 0.5, 0.8667]], "relaxed_in": "r²SCAN", "starting_structure": "a calculated one from the Alexandria database"}, "values": {"plasma_frequency_eV": 4.67, "rms_fermi_velocity_1e5_m_per_s": 7.1, "resistivity_times_mean_free_path_1e-16_ohm_m2": 17.1, "lowest_plasma_frequency_eV": 2.1, "highest_plasma_frequency_eV": 5.52, "resistivity_times_mean_free_path_along_best_axis_1e-16_ohm_m2": 12.3, "resistivity_times_mean_free_path_along_worst_axis_1e-16_ohm_m2": 74.0}, "ground_state": {"method": "r²SCAN", "program": "dft", "energy_above_hull_meV_per_atom": 37, "magnetic_order": "none"}, "notes_on_the_results": {"notes": ["The plasma frequency is 5.52 eV in the ab plane and 2.10 along c, with a root mean square of 4.67. On their own k-mesh, these sums have 0.27 states per eV and atom at the Fermi level.", "The resistivity times λ is 12.3 × 10⁻¹⁶ Ω m² in the ab plane and 74.0 along c, with a harmonic mean of 17.1."]}, "run_times": {"this_property": ["r²SCAN single point with band energies (10 atoms, 294 k-points, bands at 56 k-points): 21 s on 4 vCPUs (AMD EPYC).", "r²SCAN single point with band energies, 4 runs (10 atoms, 294 k-points): from 14 s (bands at 315 k-points) to 38 s (bands at 320 k-points) on 16 vCPUs (AMD EPYC), summing to 94 s.", "BoltzTraP2, band interpolation and Boltzmann transport, 3 runs (10 atoms, 6 bands): from 6 s (56 irreducible k-points) to 7 s (315 irreducible k-points) on 4 vCPUs (AMD EPYC), summing to 19 s.", "Together these used 28 vCPU-minutes."]}}